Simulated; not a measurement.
{"formula": "Zr3Co8Ir", "space_group": "R3m", "property": "Mössbauer parameters", "of": {"nucleus": "193Ir"}, "method": {"name": "r²SCAN", "program": "dft", "known_error": "These runs use the DFT code's usual PAW data, as the ground state did."}, "notes": ["The hyperfine field rests on the calculated magnetic order, leaves out its orbital and dipolar parts, which can be as large, and isn't given as a value. It has hardly been tested at this nucleus, and may be several times off.", "Spin–orbit coupling is left out, which can move the gradients at and beside Ir. In our tests it moved some heavy elements' by next to nothing, and Bi's in Bi₂Se₃ by over half.", "The gradients are those of the magnetic state, whose order, uneven filling of the orbitals or slight distortion can give a site a gradient or an asymmetry that the structure's symmetry forbids.", "The line was fitted to shifts from −2.26 to +0.26 mm/s, so one outside that range may be further off.", "The remaining notes are on the crystal's structure and ground state.", "r²SCAN puts the magnetic metals Cr, Fe and Co too low in energy beside many of their compounds, so one that has been made can seem unstable, most of all where that element is among its competing phases.", "r²SCAN can give a metal moments that are too large, or that the real one lacks, and can choose the wrong order."], "values": {"sites": {"Ir": {"isomer_shift_mm_per_s": 0.32, "quadrupole_splitting_mm_per_s": -0.27, "Vzz_1e21_V_per_m2": -1.73, "asymmetry": 0, "Vzz_axis": "along c (towards a neighbouring Zr)", "contact_hyperfine_field_T": null}}}, "structure": {"cell": {"a": 4.859, "c": 23.711}, "sites": [["Zr", "3a", 0, 0, 0], ["Zr", "3a", 0, 0, 0.1312], ["Zr", "3a", 0, 0, 0.5161], ["Co", "3a", 0, 0, 0.3209], ["Co", "3a", 0, 0, 0.8188], ["Co", "9b", 0.167, 0.833, 0.4022], ["Co", "9b", 0.1685, 0.8315, 0.9035], ["Ir", "3a", 0, 0, 0.635]], "relaxed_in": "r²SCAN", "starting_structure": "a calculated one from the Alexandria database"}, "ground_state": {"method": "r²SCAN", "program": "dft", "energy_above_hull_meV_per_atom": 72, "magnetic_order": "ferromagnetic"}, "notes_on_the_results": {"notes": ["The parameters are for atoms at rest. Velocities are for the γ ray of 73 keV. The splitting has the sign of eQVzz, for the ground level's tabulated quadrupole moment Q of +751 mb (Stone, IAEA, INDC(NDS)-0833, 2021).", "At Ir the calculation gives a contact hyperfine field of +44.2 T, counted as positive along the crystal's net spin moment.", "By Löwdin's projections in the DFT code, Ir's d orbitals hold 8.09 electrons, and dxy + dx²−y² − (dxz + dyz)/2 − dz² is −0.02, with z along the axis of Vzz. These counts move charge from anions to cations, so they compare only between sites with like neighbours, and to about 0.03 electron. A positive imbalance makes Vzz more positive, but uneven p orbitals, which aren't counted, often outweigh it.", "The isomer shift is against Ir metal, from the density at the nucleus by a straight line that is fitted to the measured shifts of 7 sites. So few sites make the known error itself unsure, and five of them are complex ions, which we calculated in salts of our own choice."]}, "run_times": {"this_property": ["r²SCAN single point with electric field gradients (12 atoms, 1,323 k-points, spin-polarised): 3.8 min on 16 vCPUs (Intel Xeon).", "r²SCAN single point with electric field gradients on a coarser k-mesh as a check (12 atoms, 500 k-points, spin-polarised): 4.5 min on 4 vCPUs (Intel Xeon).", "r²SCAN single point (12 atoms, 784 k-points, spin-polarised): 96 s on 16 vCPUs (Intel Xeon).", "Together these used 1.7 vCPU-hours."]}}